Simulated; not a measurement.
{"material": "amorphous Ba₀.₈Zr₀.₂O₁.₂ on monolayer WSe₂", "family": "amorphous insulators on monolayer channels", "design": {"channel": "WSe2", "host": "Ba", "guest": "Zr", "share": 0.2, "nitrogen": 0}, "what": "one periodic stack of amorphous Ba₀.₈Zr₀.₂O₁.₂ and monolayer WSe₂, with two interfaces", "formula": "Ba40W12Zr10H8O64Se24", "method": "A stack is periodic, with one perfect trigonal prismatic sheet of 12 formula units between the two faces of a film of the insulator. The film was melted and quenched alone by the learned potential PET-MAD, with every mass set to 25 u, and four hydrogens on each face, which extra anions balance (two H₂O in an oxide). Restraints kept it within 21 Å, the anions apart, and each hydrogen on an anion near its face. That potential, with D3's dispersion, laid the sheet on the film and set the stack's height. Then r²SCAN+rVV10 relaxed its atoms for up to about eight steps at Γ, and r²SCAN at one other k-point lined up the sheet and the film's middle by the potentials at their atoms. The insulator's edges are medians over 6 cells of the glass alone, which PET-MAD quenched and r²SCAN relaxed. They are from PBE0 with 1/ε∞ of exact exchange, in one snapshot of PET-MAD's zero-point and 300 K vibrations. The sheet is cut from the 2H crystal, as r²SCAN+rVV10 relaxes that. Its edges are the free sheet's in HSE06, each moved as spin–orbit coupling moves r²SCAN's. The code is our DFT code, but for the crystal, the spin–orbit shifts and the glass's ε∞, which are VASP's.", "check_against_measurements": {"summary": "This method failed its check, against 20 barriers for holes by photoemission on MoS₂ and WS₂ of one or more layers. A change of insulator was 1.31 eV off (root mean square), where 0.5 was allowed and predicting no change gives 1.28. The values were 1.0 eV off, and the worst, one each of TiO₂ and ZnO, 2.5 eV. Three changes of channel on silica were 0.95 eV off, against 0.57. Six conduction edges by internal photoemission were from 0.4 eV too low to 1.4 eV too high. These figures are from before hydrogen was tethered to the anions in the melt. The channel's gap, which the barrier for electrons subtracts, is unchecked, as are the density, the permittivity and the bonds.", "properties": {}}, "caveats": ["The barriers rest on the dipoles of the film's faces, which the potential and the assumed amount of hydrogen set, and the standard errors leave that out. The potential feels no long-range field, and nothing keeps a film unpolarised. So a stack's barriers are for the film's middle, between faces whose own can differ by 2 eV. An insulator that is grown on a sheet may meet it quite differently, and its screening of the sheet's gap isn't included.", "A stack has a gap if r²SCAN gives it over 0.3 eV at its one k-point. The others are averaged in, and the mean is unsound if they are the majority.", "By our own rule, a cell is partly crystallised if its cations' strongest Bragg peak is over half a perfect crystal's. Glassy ones have 0.15 to 0.4 of it, and some lie between.", "The hybrid's gaps of these glasses can miss those of real films by about 2 eV either way. Silica's is 9.9 eV against a measured 8.9 (Afanas'ev and Stesmans, 2000).", "The quick quench leaves defects in some films, such as molecules of water, or silicon with under four anions."], "this_stack": {"electron_barrier_ev": 2.877, "hole_barrier_ev": -0.436, "r2scan_gap_at_one_k_point_ev": 0.122}, "mean_of_all_stacks": {"electron_barrier_ev": 2.661, "hole_barrier_ev": -0.219, "percent_with_a_gap": 62.5}, "partly_crystallised": false, "strongest_bragg_peak_of_the_cations": 0.365, "closest_pair_across_without_hydrogen": {"atoms": "Se–O", "angstrom": 3.01}, "hydrogens_on_no_anion": 0, "oxygens_with_two_or_more_hydrogens": 0, "quench_ps": 16.2, "structure_from_learned_potential": {"lattice_angstrom": [[11.424, 0.0, 0.0], [-5.712, 9.894, 0.0], [0.0, 0.0, 28.46]], "sites_fractional": [["W", 0.2117, 0.6744, 0.0641], ["Se", 0.8752, 0.3417, 0.0042], ["Se", 0.8755, 0.341, 0.1223], ["W", 0.3739, 0.0066, 0.0632], ["Se", 0.045, 0.6747, 0.0075], ["Se", 0.0421, 0.6753, 0.1213], ["W", 0.2071, 0.1733, 0.0624], ["Se", 0.8744, 0.8411, 0.0047], ["Se", 0.8732, 0.8409, 0.1209], ["W", 0.3757, 0.5104, 0.0625], ["Se", 0.0412, 0.1748, 0.0041], ["Se", 0.0411, 0.1744, 0.1207], ["W", 0.5401, 0.8393, 0.0631], ["Se", 0.2087, 0.5087, 0.004], ["Se", 0.2084, 0.5061, 0.1215], ["W", 0.5426, 0.3411, 0.063], ["Se", 0.2083, 0.0071, 0.0041], ["Se", 0.2083, 0.008, 0.121], ["W", 0.706, 0.6744, 0.0628], ["Se", 0.3754, 0.3414, 0.0045], ["Se", 0.3757, 0.3428, 0.1195], ["W", 0.8752, 0.0084, 0.0628], ["Se", 0.5412, 0.6751, 0.0037], ["Se", 0.5408, 0.6743, 0.1218], ["W", 0.71, 0.1767, 0.0633], ["Se", 0.3744, 0.8401, 0.0047], ["Se", 0.3762, 0.8423, 0.1221], ["W", 0.874, 0.5054, 0.0636], ["Se", 0.5413, 0.1728, 0.0057], ["Se", 0.5415, 0.1744, 0.1216], ["W", 0.0419, 0.8434, 0.0632], ["Se", 0.7087, 0.5078, 0.0049], ["Se", 0.7078, 0.5082, 0.1213], ["W", 0.0412, 0.3418, 0.0629], ["Se", 0.707, 0.0076, 0.0053], ["Se", 0.7082, 0.008, 0.1211], ["Ba", 0.0274, 0.0062, 0.4417], ["O", 0.3264, 0.3458, 0.6756], ["Ba", 0.5342, 0.547, 0.6214], ["Ba", 0.4931, 0.8578, 0.614], ["O", 0.9554, 0.2354, 0.8254], ["O", 0.2402, 0.6549, 0.6454], ["Ba", 0.5025, 0.2331, 0.3211], ["O", 0.3476, 0.3521, 0.2955], ["Zr", 0.0516, 0.5577, 0.6221], ["O", 0.2449, 0.0107, 0.4732], ["Ba", 0.1171, 0.7065, 0.471], ["O", 0.6099, 0.2828, 0.5173], ["Ba", 0.4685, 0.2081, 0.5984], ["Ba", 0.3811, 0.2758, 0.4751], ["O", 0.1444, 0.0284, 0.6452], ["Ba", 0.5024, 0.9414, 0.2561], ["O", 0.6275, 0.4771, 0.4461], ["O", 0.0162, 0.1446, 0.367], ["Ba", 0.1567, 0.8873, 0.2969], ["O", 0.7216, 0.2557, 0.844], ["Zr", 0.6928, 0.3311, 0.435], ["O", 0.9637, 0.6758, 0.6515], ["Zr", 0.1168, 0.6866, 0.8019], ["Ba", 0.8798, 0.3286, 0.3053], ["O", 0.7063, 0.3826, 0.2532], ["Ba", 0.5008, 0.0236, 0.5015], ["O", 0.3909, 0.535, 0.767], ["O", 0.7053, 0.0825, 0.3053], ["O", 0.0775, 0.4933, 0.7829], ["O", 0.2156, 0.5563, 0.4599], ["O", 0.376, 0.8639, 0.433], ["Ba", 0.1143, 0.2065, 0.5842], ["Ba", 0.2438, 0.8703, 0.6947], ["O", 0.0314, 0.2391, 0.2451], ["Ba", 0.1629, 0.0211, 0.8235], ["Ba", 0.2585, 0.1954, 0.2232], ["O", 0.3675, 0.0794, 0.2512], ["Ba", 0.0246, 0.335, 0.4275], ["Ba", 0.5265, 0.242, 0.8918], ["O", 0.1116, 0.8208, 0.3909], ["O", 0.9988, 0.1463, 0.691], ["O", 0.8789, 0.4762, 0.4645], ["O", 0.8197, 0.2091, 0.7472], ["Ba", 0.4921, 0.3998, 0.7537], ["O", 0.65, 0.5185, 0.8649], ["O", 0.3952, 0.0605, 0.8327], ["Ba", 0.5516, 0.1144, 0.7612], ["O", 0.1396, 0.4179, 0.3379], ["O", 0.5643, 0.9311, 0.8216], ["O", 0.3567, 0.9586, 0.5788], ["O", 0.0702, 0.6235, 0.2751], ["O", 0.1502, 0.2074, 0.7668], ["O", 0.9206, 0.5528, 0.8316], ["O", 0.3255, 0.1162, 0.7297], ["O", 0.5198, 0.6765, 0.5343], ["Zr", 0.3951, 0.8932, 0.8568], ["Zr", 0.3094, 0.989, 0.4034], ["Ba", 0.1129, 0.8784, 0.5685], ["O", 0.7094, 0.7978, 0.6198], ["Zr", 0.9411, 0.1341, 0.7638], ["O", 0.0417, 0.3829, 0.5995], ["O", 0.3989, 0.7071, 0.2942], ["O", 0.3218, 0.6721, 0.8725], ["O", 0.8366, 0.9368, 0.7675], ["O", 0.649, 0.7659, 0.3813], ["O", 0.3026, 0.3777, 0.4095], ["O", 0.7465, 0.4087, 0.7524], ["Zr", 0.1997, 0.1649, 0.6986], ["Zr", 0.8046, 0.5141, 0.6886], ["O", 0.3857, 0.9569, 0.3421], ["Ba", 0.8336, 0.6539, 0.385], ["O", 0.9149, 0.8093, 0.5048], ["O", 0.6982, 0.0703, 0.5742], ["Ba", 0.7495, 0.8848, 0.5381], ["Ba", 0.8726, 0.9845, 0.2953], ["Ba", 0.2253, 0.4205, 0.8366], ["O", 0.9344, 0.4392, 0.6774], ["Ba", 0.8015, 0.1832, 0.6564], ["Ba", 0.7471, 0.0606, 0.8782], ["Ba", 0.2067, 0.517, 0.2526], ["O", 0.7496, 0.1844, 0.4475], ["O", 0.5034, 0.9945, 0.9104], ["Ba", 0.8823, 0.8579, 0.6784], ["Ba", 0.2516, 0.6757, 0.3624], ["O", 0.0365, 0.9487, 0.2298], ["Ba", 0.533, 0.7901, 0.7527], ["O", 0.0373, 0.6207, 0.5585], ["O", 0.7526, 0.3885, 0.3689], ["O", 0.2876, 0.2448, 0.879], ["Zr", 0.215, 0.2853, 0.3513], ["Zr", 0.8663, 0.3656, 0.799], ["Ba", 0.9175, 0.6544, 0.9053], ["Ba", 0.8018, 0.6992, 0.7977], ["O", 0.0426, 0.7768, 0.762], ["Ba", 0.882, 0.6368, 0.2361], ["Ba", 0.766, 0.5558, 0.525], ["Ba", 0.4889, 0.6141, 0.4404], ["Ba", 0.5687, 0.6353, 0.3015], ["Ba", 0.8529, 0.2831, 0.5298], ["O", 0.9114, 0.8678, 0.8737], ["O", 0.3066, 0.7932, 0.7758], ["Ba", 0.2699, 0.5297, 0.5382], ["O", 0.498, 0.1675, 0.419], ["O", 0.253, 0.1174, 0.3664], ["O", 0.8421, 0.7341, 0.3048], ["O", 0.6715, 0.4128, 0.6394], ["Ba", 0.1872, 0.4634, 0.7097], ["Ba", 0.6194, 0.9845, 0.3845], ["O", 0.3558, 0.3429, 0.5637], ["O", 0.665, 0.8278, 0.2354], ["O", 0.7068, 0.6159, 0.7121], ["O", 0.166, 0.8, 0.8612], ["O", 0.0335, 0.189, 0.5019], ["O", 0.5298, 0.9656, 0.6913], ["H", 0.9863, 0.2077, 0.2153], ["H", 0.6905, 0.821, 0.2038], ["H", 0.9903, 0.9447, 0.2011], ["H", 0.6577, 0.3207, 0.2281], ["H", 0.5934, 0.5471, 0.8804], ["H", 0.2599, 0.2368, 0.9113], ["H", 0.2945, 0.6609, 0.905], ["H", 0.9279, 0.9116, 0.9038]]}, "structure_after_r2scan": {"lattice_angstrom": [[11.424, 0.0, 0.0], [-5.712, 9.894, 0.0], [0.0, 0.0, 28.46]], "sites_fractional": [["W", 0.2347, 0.6525, 0.0645], ["Se", 0.8982, 0.319, 0.0047], ["Se", 0.8983, 0.3183, 0.1228], ["W", 0.3975, 0.9849, 0.0637], ["Se", 0.0679, 0.6521, 0.0069], ["Se", 0.0655, 0.6525, 0.1228], ["W", 0.2304, 0.1494, 0.0634], ["Se", 0.898, 0.8198, 0.0057], ["Se", 0.8965, 0.8178, 0.1219], ["W", 0.3987, 0.4871, 0.0631], ["Se", 0.0648, 0.1523, 0.0046], ["Se", 0.0635, 0.1517, 0.1216], ["W", 0.5643, 0.8186, 0.0633], ["Se", 0.232, 0.4864, 0.0046], ["Se", 0.2323, 0.4842, 0.1226], ["W", 0.5667, 0.3177, 0.0637], ["Se", 0.232, 0.9847, 0.0042], ["Se", 0.2319, 0.9852, 0.1232], ["W", 0.7297, 0.6507, 0.0632], ["Se", 0.3984, 0.318, 0.0053], ["Se", 0.3997, 0.3197, 0.121], ["W", 0.8974, 0.9859, 0.0634], ["Se", 0.5645, 0.6526, 0.0041], ["Se", 0.5646, 0.6522, 0.1221], ["W", 0.7312, 0.1528, 0.0636], ["Se", 0.3982, 0.8195, 0.0044], ["Se", 0.4, 0.8199, 0.123], ["W", 0.8977, 0.4842, 0.0642], ["Se", 0.5637, 0.15, 0.0049], ["Se", 0.5645, 0.1512, 0.123], ["W", 0.0664, 0.8209, 0.0641], ["Se", 0.7319, 0.4842, 0.0049], ["Se", 0.7312, 0.4853, 0.1223], ["W", 0.0652, 0.3196, 0.0634], ["Se", 0.7306, 0.9858, 0.0047], ["Se", 0.7309, 0.9858, 0.1222], ["Ba", 0.0144, 0.0013, 0.4423], ["O", 0.3223, 0.3548, 0.6735], ["Ba", 0.5308, 0.5669, 0.6214], ["Ba", 0.4856, 0.8691, 0.6129], ["O", 0.9581, 0.2553, 0.8254], ["O", 0.2314, 0.6661, 0.6447], ["Ba", 0.4897, 0.2299, 0.3212], ["O", 0.3288, 0.3474, 0.2935], ["Zr", 0.0417, 0.5642, 0.6215], ["O", 0.2346, 0.009, 0.4714], ["Ba", 0.1033, 0.7048, 0.4711], ["O", 0.5991, 0.2856, 0.5139], ["Ba", 0.4645, 0.2209, 0.5971], ["Ba", 0.3699, 0.2779, 0.473], ["O", 0.1418, 0.0391, 0.6456], ["Ba", 0.4889, 0.9341, 0.258], ["O", 0.6137, 0.4783, 0.445], ["O", 0.0033, 0.1401, 0.3683], ["Ba", 0.1411, 0.8789, 0.2972], ["O", 0.7226, 0.2706, 0.8442], ["Zr", 0.6799, 0.3311, 0.435], ["O", 0.9596, 0.6868, 0.6518], ["Zr", 0.1179, 0.7029, 0.8001], ["Ba", 0.8631, 0.3297, 0.305], ["O", 0.6889, 0.3779, 0.2494], ["Ba", 0.4884, 0.0259, 0.5017], ["O", 0.3883, 0.5504, 0.7637], ["O", 0.694, 0.0797, 0.3055], ["O", 0.0762, 0.511, 0.7794], ["O", 0.2036, 0.5544, 0.4598], ["O", 0.3665, 0.8641, 0.4316], ["Ba", 0.1138, 0.2177, 0.5842], ["Ba", 0.2435, 0.8855, 0.6925], ["O", 0.0147, 0.2265, 0.2431], ["Ba", 0.1683, 0.0388, 0.8214], ["Ba", 0.2417, 0.189, 0.2236], ["O", 0.3546, 0.0721, 0.247], ["Ba", 0.0131, 0.33, 0.4284], ["Ba", 0.532, 0.2579, 0.8921], ["O", 0.1024, 0.8174, 0.3896], ["O", 0.9954, 0.1561, 0.6917], ["O", 0.8665, 0.4801, 0.4621], ["O", 0.8189, 0.2229, 0.7475], ["Ba", 0.4873, 0.4126, 0.749], ["O", 0.6708, 0.5447, 0.8765], ["O", 0.3989, 0.076, 0.8348], ["Ba", 0.5499, 0.1299, 0.7613], ["O", 0.1206, 0.4106, 0.3368], ["O", 0.5632, 0.9446, 0.8216], ["O", 0.3445, 0.9679, 0.5794], ["O", 0.0508, 0.6159, 0.2728], ["O", 0.1512, 0.2262, 0.7665], ["O", 0.9241, 0.569, 0.8319], ["O", 0.3198, 0.1282, 0.7312], ["O", 0.5146, 0.7021, 0.5345], ["Zr", 0.3945, 0.9048, 0.8567], ["Zr", 0.2971, 0.987, 0.4029], ["Ba", 0.1003, 0.8815, 0.5687], ["O", 0.7063, 0.8212, 0.6226], ["Zr", 0.9419, 0.1498, 0.7642], ["O", 0.0422, 0.3929, 0.5999], ["O", 0.3823, 0.6975, 0.2935], ["O", 0.3245, 0.6861, 0.8739], ["O", 0.8376, 0.9531, 0.7706], ["O", 0.6371, 0.7673, 0.3801], ["O", 0.2947, 0.3811, 0.4064], ["O", 0.7456, 0.4243, 0.7527], ["Zr", 0.1957, 0.1759, 0.6983], ["Zr", 0.7986, 0.5271, 0.6876], ["O", 0.3737, 0.9546, 0.3404], ["Ba", 0.8207, 0.6502, 0.3866], ["O", 0.9026, 0.8079, 0.504], ["O", 0.6846, 0.0825, 0.5736], ["Ba", 0.7512, 0.9036, 0.5395], ["Ba", 0.8562, 0.9799, 0.2986], ["Ba", 0.2275, 0.4387, 0.8334], ["O", 0.9173, 0.4413, 0.6739], ["Ba", 0.7926, 0.1849, 0.6565], ["Ba", 0.7489, 0.0726, 0.875], ["Ba", 0.1895, 0.5056, 0.2539], ["O", 0.7399, 0.1885, 0.4473], ["O", 0.5022, 0.0019, 0.9126], ["Ba", 0.8813, 0.8717, 0.6804], ["Ba", 0.2419, 0.6709, 0.3642], ["O", 0.0239, 0.9413, 0.2266], ["Ba", 0.5326, 0.8062, 0.7505], ["O", 0.0195, 0.6198, 0.5578], ["O", 0.7338, 0.3872, 0.3676], ["O", 0.296, 0.2654, 0.8771], ["Zr", 0.2004, 0.2804, 0.3507], ["Zr", 0.8666, 0.3811, 0.7982], ["Ba", 0.9355, 0.6754, 0.9051], ["Ba", 0.8007, 0.7084, 0.799], ["O", 0.0416, 0.7938, 0.7623], ["Ba", 0.8662, 0.6344, 0.2362], ["Ba", 0.7532, 0.5587, 0.5241], ["Ba", 0.4812, 0.6196, 0.4422], ["Ba", 0.5538, 0.629, 0.3036], ["Ba", 0.8468, 0.2921, 0.5299], ["O", 0.9232, 0.8859, 0.8755], ["O", 0.309, 0.8119, 0.777], ["Ba", 0.2659, 0.5429, 0.5394], ["O", 0.4864, 0.166, 0.4169], ["O", 0.2411, 0.1156, 0.3644], ["O", 0.8304, 0.7304, 0.3045], ["O", 0.6598, 0.4316, 0.6393], ["Ba", 0.1812, 0.4718, 0.7066], ["Ba", 0.6088, 0.9887, 0.386], ["O", 0.3562, 0.3617, 0.5607], ["O", 0.6547, 0.8229, 0.2346], ["O", 0.7051, 0.6313, 0.7131], ["O", 0.1694, 0.8134, 0.8609], ["O", 0.0126, 0.1777, 0.5035], ["O", 0.5261, 0.9827, 0.6908], ["H", 0.9543, 0.1885, 0.2167], ["H", 0.6816, 0.8079, 0.2042], ["H", 0.9551, 0.9454, 0.2083], ["H", 0.6295, 0.3099, 0.2273], ["H", 0.613, 0.5746, 0.8904], ["H", 0.2682, 0.2671, 0.909], ["H", 0.2863, 0.6742, 0.905], ["H", 0.949, 0.9446, 0.9025]]}, "definitions": "The barrier for holes is the channel's valence edge less the insulator's, and that for electrons is the insulator's conduction edge less the channel's. By our own rule, the glass's valence edge passes over one filled level for every 20 anions, which in oxides usually puts it 0.2 to 0.7 eV under the highest, and with nitrogen can put it further. Its conduction edge passes over up to as many empty levels that are spread over fewer than ten atoms.", "run_times": ["r²SCAN and HSE06 on the channel in our DFT code, 2 runs (3 to 12 atoms): 24 to 45 s each on 16 vCPUs (AMD EPYC, Intel Xeon).", "melt, quench and vibrations of the glass with PET-MAD, 6 runs (88 atoms): 732 to 1,873 s each on 4 vCPUs (AMD EPYC, Intel Xeon).", "r²SCAN relaxation of the glass in our DFT code, 6 runs (88 atoms): 224 to 3,549 s each on 16 vCPUs (AMD EPYC, Intel Xeon).", "levels of the glass in our DFT code, once with HSE06 and twice with dielectric-dependent PBE0, 6 runs (88 atoms): 292 to 3,812 s each on 16 vCPUs (AMD EPYC, Intel Xeon).", "melt and quench of the film with PET-MAD, 16 runs (122 atoms): 1,256 to 3,727 s each on 4 vCPUs (AMD EPYC).", "relaxation of the sheet on the film with PET-MAD and D3, 16 runs (158 atoms): 261 to 761 s each on 4 vCPUs (AMD EPYC, Intel Xeon).", "r²SCAN+rVV10 relaxation of the stack in our DFT code, 16 runs (158 atoms): 106 to 368 s each on 16 vCPUs (AMD EPYC, Intel Xeon)."]}